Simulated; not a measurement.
{"formula": "Pd15Cu4In", "space_group": "P4/mmm", "property": "orbital make-up of the electronic states", "method": {"name": "r²SCAN, with Löwdin's projections of the states", "program": "our DFT code", "known_error": "In our tests on 61 crystals, our DFT code and VASP agreed within 0.05 eV on a centre and 1 point on a share nine times in ten, but another choice of orbitals often changes a share by 10 to 60% of itself, and typically moves a centre by 0.1 eV, or by 0.3 for an early metal's d and 0.7 for a metal's p."}, "notes": ["Our DFT code projects the states on free atoms' orbitals, made orthogonal by Löwdin's method, and our own script averages over energy, so counts and shares are approximate.", "A shell's centre is the mean energy of the middle 80% of its filled states, over all its element's atoms, and its marks are the means around their 10% and 90% points. Its count includes its share of the bonds, so a formally empty shell has one too.", "Energies are from the Fermi level, and states are counted down to −12 eV, or −17 for In 5s and In 5p. A shell may have gaps between its marks, so its centre is a mean and needn't be a level. Weight in a distant band can pull a mark far out, and the centre too.", "Densities of states are of both spins, and are converged to about 5%, except beside narrow peaks and in dips. Those at the Fermi level are averaged over about 0.1 eV, so beside a steep edge they take in its tail.", "The rest of the states lies in shells that aren't named, such as most elements' outer s, or in no orbital, as between the atoms. Most metals' empty p shells aren't projected on, so their neighbours' counts and shares take in part of that weight.", "These states are calculated without spin–orbit coupling, which would split In 5p."], "values": {"filled_shells": {"Pd 4d": {"electrons_per_atom": 9.3, "centre_eV": -2.64, "lower_mark_eV": -4.6, "upper_mark_eV": -0.7}, "Cu 3d": {"electrons_per_atom": 9.8, "centre_eV": -2.06, "lower_mark_eV": -3.7, "upper_mark_eV": -0.8}, "In 5s": {"electrons_per_atom": 1.1, "centre_eV": -6.37, "lower_mark_eV": -8.1, "upper_mark_eV": -1.2}, "In 5p": {"electrons_per_atom": 1.9, "centre_eV": -3.78, "lower_mark_eV": -5.9, "upper_mark_eV": -1.2}}, "states_at_the_fermi_level_per_eV_per_atom": 0.99, "mean_states_per_eV_per_atom_in_ranges_from_the_fermi_level": {"−1.5 to 0 eV": 1.74, "−0.3 to 0 eV": 1.0, "0 to 0.3 eV": 0.74, "0 to 1.5 eV": 0.38}, "shares_at_the_fermi_level_percent": {"Pd 4d": 87, "Cu 3d": 3, "In 5p": 1, "In 5s": 1, "the rest": 9}, "states_at_the_fermi_level_per_eV_per_atom_of_its_element": {"Pd 4d": 1.15, "Cu 3d": 0.15, "In 5s": 0.14, "In 5p": 0.19}}, "structure": {"cell": {"a": 3.883, "c": 19.237}, "sites": [["Pd", "1a", 0, 0, 0], ["Pd", "2e", 0, 0.5, 0.5], ["Pd", "2g", 0, 0, 0.2061], ["Pd", "2g", 0, 0, 0.4023], ["Pd", "4i", 0, 0.5, 0.1073], ["Pd", "4i", 0, 0.5, 0.3041], ["Cu", "2h", 0.5, 0.5, 0.2058], ["Cu", "2h", 0.5, 0.5, 0.4018], ["In", "1c", 0.5, 0.5, 0]], "relaxed_in": "r²SCAN", "starting_structure": "a calculated one from the Alexandria database"}, "ground_state": {"method": "r²SCAN", "program": "our DFT code", "energy_above_hull_meV_per_atom": 14, "magnetic_order": "none"}, "notes_on_the_results": {"notes": ["Within 1.5 eV of the Fermi level the density of states, per eV and atom and averaged over about 0.1 eV, is highest (2.61) at −0.70 eV. Within 1.5 eV of the Fermi level it is lowest (0.19) at the upper end of that range."]}, "run_times": {"this_property": ["Our DFT code, r²SCAN single point with density of states (20 atoms, 243 k-points, 1,156-point k-mesh for the density of states): 2.8 min on 16 vCPUs (Intel Xeon)."]}}